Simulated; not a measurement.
{"formula": "Pd2Se3", "space_group": "Pbcn", "property": "plasma frequency and Fermi velocity", "method": {"name": "r²SCAN", "program": "The DFT code and BoltzTraP2 26.3.1", "known_error": "In our tests on 28 metals, its plasma frequencies missed the measured ones by 13% in the median and were mostly too high, most of all in the magnets Fe and FeSn, at 1.7 and 2.6 times the measured."}, "notes": ["BoltzTraP2 interpolated the bands from 4270 irreducible k-points. The sums over the Fermi surface are at 300 K, without spin–orbit coupling. The plasma frequency is Drude's, unscreened. All electrons are taken to have one mean free path λ, which isn't calculated. Correlations that make electrons heavier are left out."], "structure": {"cell": {"a": 9.044, "b": 6.555, "c": 6.661}, "sites": [["Pd", "8d", 0.1048, 0.2462, 0.034], ["Se", "4c", 0, 0.5455, 0.25], ["Se", "8d", 0.1546, 0.1078, 0.3914]], "relaxed_in": "r²SCAN", "starting_structure": "a calculated one from the Alexandria database"}, "values": {"plasma_frequency_eV": 3.25, "rms_fermi_velocity_1e5_m_per_s": 3.97, "resistivity_times_mean_free_path_1e-16_ohm_m2": 19.8, "lowest_plasma_frequency_eV": 3.03, "highest_plasma_frequency_eV": 3.45, "resistivity_times_mean_free_path_along_best_axis_1e-16_ohm_m2": 17.3, "resistivity_times_mean_free_path_along_worst_axis_1e-16_ohm_m2": 21.7}, "ground_state": {"method": "r²SCAN", "program": "dft", "energy_above_hull_meV_per_atom": 62, "magnetic_order": "none"}, "notes_on_the_results": {"notes": ["The plasma frequency is 3.45 eV along c, 3.27 along a and 3.03 along b, with a root mean square of 3.25. On their own k-mesh, these sums have 0.51 states per eV and atom at the Fermi level.", "The resistivity times λ is 17.3 × 10⁻¹⁶ Ω m² along c, 20.9 along b and 21.7 along a, with a harmonic mean of 19.8.", "The remaining notes are on the crystal's structure and ground state.", "Another structure of this formula, one from OQMD in space group Pmmn, lies 52 meV per atom below the crystal."]}, "run_times": {"this_property": ["r²SCAN single point with band energies, 17 runs (20 atoms, 120 k-points): from 30 s (bands at 45 k-points) to 4.0 min (bands at 712 k-points) on 16 vCPUs, summing to 32 min.", "BoltzTraP2, band interpolation and Boltzmann transport, 5 runs (20 atoms, 8 bands): from 2 s (45 irreducible k-points) to 17 s (1,650 irreducible k-points) on 4 vCPUs (AMD EPYC), summing to 29 s.", "BoltzTraP2, band interpolation and Boltzmann transport (20 atoms, 8 bands, 4,270 irreducible k-points): 66 s on 32 vCPUs (AMD EPYC).", "Together these used 9.2 vCPU-hours."]}}